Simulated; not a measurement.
{"formula": "Ba3Y2F12", "space_group": "P4/mbm", "property": "large polarons", "method": {"name": "r²SCAN, by Fröhlich's model and Feynman's solution of it, from the band masses, the Born charges and the vibrations at Γ", "program": "dft", "known_error": "In our tests on six simple semiconductors and halides, the electrons' coupling lay within 20% of the value that follows from measurements in five (listed by Devreese, arXiv:cond-mat/0004497) and was half of it in CuCl (whose measured phonon we took from memory), and holes, edges of d or f bands and compounds of Pb, Bi or Po weren't tested."}, "notes": ["Masses are in electron masses, at the polar phonons' energy from each band edge, and α is the Fröhlich coupling. The model leaves out short-range forces, which can trap a carrier whatever its α.", "Here k is in the reciprocal vectors of the cell that is given.", "The remaining notes are on the crystal's structure and ground state.", "The gap of a halide in r²SCAN is typically 25 to 35% too narrow, by our tests."], "caution": "Some of these results are doubtful; see the notes after them.", "values": {"electron_frohlich_coupling": 6.66, "electron_polaron_binding_meV": null, "electron_polaron_mass_m_e": null, "hole_frohlich_coupling": null, "hole_polaron_binding_meV": null, "hole_polaron_mass_m_e": null, "mean_longitudinal_polar_phonon_meV": 39}, "structure": {"cell": {"a": 9.624, "c": 5.755}, "sites": [["Ba", "2a", 0, 0, 0], ["Ba", "4h", 0.1785, 0.6785, 0.5], ["Y", "4g", 0.3661, 0.8661, 0], ["F", "4f", 0, 0.5, 0.2332], ["F", "4g", 0.198, 0.698, 0], ["F", "16l", 0.0608, 0.2189, 0.2622]], "relaxed_in": "r²SCAN", "starting_structure": "a calculated one from the Materials Project"}, "ground_state": {"method": "r²SCAN", "program": "dft", "energy_above_hull_meV_per_atom": 30, "magnetic_order": "none"}, "notes_on_the_results": {"notes": ["ε∞ is 2.40 and ε₀ is 13.3, and 1/ε∞ − 1/ε₀, as a mean over directions, is 0.341. The longitudinal polar modes that screen most lie between 17 and 58 meV. One mean stands for them only roughly.", "Electrons, at Γ: the conductivity mass is 1.0, and α uses ⟨√m⟩² = 1.0. Summed over the polar modes, α is 6.66, and with a mean phonon of 39 meV the length √(ħ/2mω) is 9.8 Å. The polaron is bound by 294 meV, and its mass is 12. The polaron's binding and mass count as no value, since so strongly coupled a carrier may well trap itself and hop, which a large polaron's model doesn't describe.", "Holes, at Γ: the conductivity mass is 5.6, and α uses ⟨√m⟩² = 6.5. Summed over the polar modes, α is 16.64, and with a mean phonon of 39 meV the length √(ħ/2mω) is 3.9 Å. The polaron is bound by 1250 meV, and its mass is 15000. With the band's anisotropy, the coupling is taken to add to the polaron's mass as α = 19.78 would in a round band. By direction and band, the masses run from about 3.6 to 17 or more, so one mass stands for them only roughly. The polaron's binding and mass are unsure, since so strongly coupled a carrier may well trap itself and hop, which a large polaron's model doesn't describe. None of these numbers for the holes counts as a value, since in r²SCAN another valley at a point near k = (0.31, 0.26, 0.5), or a flat stretch of the band, lies within 0.05 eV of their edge, and the model leaves that out."]}, "run_times": {"this_property": ["r²SCAN DFPT Γ-point phonons, permittivity and Born charges with their ground state (34 atoms, 16 k-points, further k-points of its own for the field's response): 6.4 min on 4 vCPUs (Intel Xeon Platinum 8488C).", "r²SCAN single point with band energies, 4 runs (34 atoms, 16 k-points): from 6 s (bands at 17 k-points) to 37 s (bands at 49 k-points) on 16 vCPUs, summing to 79 s.", "Together these used 47 vCPU-minutes."]}}